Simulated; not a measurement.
{"material": "amorphous Si₀.₈Y₀.₂O₁.₆₃N₀.₁₈ on GaN", "family": "amorphous insulators on GaN and silicon carbide", "design": {"channel": "GaN", "host": "Si", "guest": "Y", "share": 0.2, "nitrogen": 0.1}, "what": "one cell of amorphous Si₀.₈Y₀.₂O₁.₆₃N₀.₁₈", "formula": "Y8N8O64Si32", "method": "Quenched from the melt with the learned potential PET-MAD, which also gave the vibrations, and relaxed with its cell in r²SCAN (our DFT code). The gap with vibrations is from one snapshot, so its difference from the gap at rest is noisy. A gap is at Γ. It passes over one filled level for every 20 anions, and up to as many empty ones that are spread over fewer than ten atoms. The optical permittivity is from r²SCAN in VASP.", "check_against_measurements": {"summary": "Barriers for holes were compared with 18 photoemission values from three groups, mostly of simple oxides on GaN. A change of insulator within one group's values was 0.63 eV off, against 1.03 eV for predicting no change, but among the metal oxides alone it was hardly better than predicting no change. Barriers for electrons failed the same check (1.6 eV off, no better than no change), and oxynitrides, the interface's own dipole and the other properties are unchecked.", "properties": {"barrier for holes": {"bar": "missed, with an error in a change of 0.63 eV, where 0.5 was allowed and predicting no change gives 1.03", "least_change_taken_as_resolved": "0.65 eV"}}, "failed": {"barrier for electrons": "an error in a change of 1.63 eV, against a bar of 0.50 and 1.60 for predicting no change"}}, "known_limit": "Against 12 measured cases on GaN and SiC, ten of this method's conduction edges were within about 0.8 eV, as often high as low. MgO's was about 3 eV too low, and that of an oxide of Al and Ti 1.5 eV too high. So a change in the barrier for electrons between insulators was no better than predicting none.", "caveats": ["By our own rule, a cell is partly crystallised if its cations' strongest Bragg peak is over half a perfect crystal's. Glassy ones have 0.15 to 0.4 of it, and some lie between.", "The hybrid's gaps of these glasses can miss those of real films by about 2 eV either way. Silica's is 9.9 eV against a measured 8.9 (Afanas'ev and Stesmans, 2000), and MgO's barriers on GaN are 2.3 eV for holes and 0.1 for electrons, against a measured 1.2 and 2.8 (Supardan and colleagues, 2019)."], "quench_ps": 13.8, "partly_crystallised": false, "density_g_cm3": 2.889, "optical_permittivity_zz": 2.597, "gap_ev": {"r2scan": 4.815, "hse06": 5.865, "dielectric_dependent_pbe0": 7.896, "dielectric_dependent_pbe0_with_vibrations": 7.772}, "cations": {"Si": {"anions_around": 4.031, "median_bond_angstrom": 1.636}, "Y": {"anions_around": 6.0, "median_bond_angstrom": 2.344}}, "largest_force_left_ev_angstrom": 0.035, "structure_from_learned_potential": {"lattice_angstrom": [[11.641, 0.0, 0.0], [0.0, 11.641, 0.0], [0.0, 0.0, 11.641]], "sites_fractional": [["Y", 0.3401, 0.5936, 0.9779], ["Si", 0.0456, 0.334, 0.3692], ["O", 0.7897, 0.9253, 0.1842], ["Si", 0.7518, 0.7367, 0.7096], ["N", 0.5019, 0.5545, 0.4393], ["O", 0.7083, 0.2242, 0.5058], ["Y", 0.1761, 0.018, 0.728], ["Si", 0.8944, 0.9783, 0.1032], ["Y", 0.6763, 0.2999, 0.7165], ["O", 0.1534, 0.9849, 0.9158], ["Si", 0.4262, 0.8203, 0.4414], ["O", 0.6224, 0.3808, 0.0526], ["O", 0.1817, 0.6262, 0.699], ["O", 0.3404, 0.363, 0.3486], ["O", 0.7874, 0.8334, 0.461], ["O", 0.3691, 0.0199, 0.9846], ["O", 0.2173, 0.8823, 0.1124], ["O", 0.1436, 0.9949, 0.5201], ["O", 0.983, 0.0691, 0.1686], ["Y", 0.4359, 0.0878, 0.2524], ["O", 0.899, 0.0765, 0.4573], ["O", 0.5103, 0.8511, 0.9036], ["O", 0.033, 0.4649, 0.9326], ["Si", 0.2713, 0.0329, 0.4859], ["O", 0.0785, 0.6889, 0.1466], ["Si", 0.2574, 0.5097, 0.7063], ["N", 0.9807, 0.8574, 0.0745], ["O", 0.4104, 0.7593, 0.317], ["O", 0.5409, 0.3314, 0.4303], ["O", 0.5173, 0.613, 0.6752], ["O", 0.7103, 0.0191, 0.5678], ["Si", 0.4992, 0.7957, 0.2158], ["Y", 0.6793, 0.6507, 0.4124], ["Si", 0.1879, 0.2816, 0.7668], ["O", 0.4645, 0.7266, 0.0922], ["O", 0.7865, 0.4192, 0.6432], ["Si", 0.1736, 0.7272, 0.7935], ["Si", 0.2325, 0.9962, 0.0286], ["O", 0.7787, 0.6427, 0.6055], ["Si", 0.9079, 0.4688, 0.413], ["Si", 0.9752, 0.5816, 0.8863], ["Y", 0.3155, 0.2435, 0.9853], ["O", 0.6925, 0.6582, 0.8075], ["O", 0.8499, 0.3716, 0.9983], ["O", 0.9178, 0.324, 0.4261], ["O", 0.0724, 0.8672, 0.2967], ["Si", 0.5671, 0.2096, 0.49], ["O", 0.5985, 0.441, 0.8039], ["N", 0.8395, 0.0158, 0.9732], ["Si", 0.5806, 0.5743, 0.7936], ["Si", 0.2377, 0.2724, 0.3708], ["O", 0.8981, 0.6353, 0.9906], ["O", 0.3476, 0.9353, 0.4245], ["O", 0.5961, 0.0436, 0.9727], ["Si", 0.5559, 0.7483, 0.984], ["Si", 0.0841, 0.171, 0.154], ["O", 0.3917, 0.4156, 0.0423], ["Si", 0.9622, 0.168, 0.7403], ["Si", 0.7331, 0.7953, 0.1689], ["N", 0.3121, 0.2053, 0.7823], ["Si", 0.9463, 0.71, 0.0971], ["O", 0.0235, 0.2658, 0.0716], ["O", 0.8492, 0.1801, 0.6588], ["O", 0.094, 0.1997, 0.6952], ["N", 0.5187, 0.2095, 0.6284], ["O", 0.3861, 0.7325, 0.5405], ["O", 0.9838, 0.0327, 0.7526], ["O", 0.3239, 0.5002, 0.8264], ["O", 0.5205, 0.6278, 0.9157], ["O", 0.919, 0.559, 0.7632], ["Si", 0.7319, 0.3045, 0.016], ["Si", 0.6809, 0.8893, 0.5324], ["N", 0.2129, 0.1194, 0.1045], ["O", 0.7914, 0.5196, 0.3677], ["O", 0.6817, 0.7777, 0.035], ["O", 0.2801, 0.7371, 0.8785], ["O", 0.5336, 0.1103, 0.4012], ["Si", 0.7236, 0.0998, 0.9815], ["O", 0.1488, 0.2922, 0.9012], ["Si", 0.987, 0.332, 0.9551], ["Si", 0.4156, 0.142, 0.6987], ["O", 0.2909, 0.1427, 0.3968], ["Si", 0.4862, 0.9869, 0.9104], ["N", 0.1207, 0.2479, 0.276], ["Si", 0.437, 0.5996, 0.5598], ["O", 0.9408, 0.2542, 0.8454], ["O", 0.4604, 0.2333, 0.1331], ["O", 0.4871, 0.93, 0.1872], ["O", 0.8429, 0.7082, 0.1891], ["Si", 0.099, 0.8311, 0.1673], ["O", 0.1753, 0.3989, 0.6964], ["O", 0.0644, 0.6899, 0.8783], ["Si", 0.7991, 0.1238, 0.5366], ["O", 0.7086, 0.2202, 0.8964], ["O", 0.0217, 0.4675, 0.3268], ["O", 0.1501, 0.3238, 0.4661], ["N", 0.6306, 0.7534, 0.2564], ["Y", 0.9681, 0.8891, 0.8697], ["O", 0.7333, 0.1864, 0.0948], ["O", 0.5596, 0.8595, 0.4645], ["Si", 0.4992, 0.3681, 0.1197], ["O", 0.4676, 0.0392, 0.7836], ["O", 0.5113, 0.4438, 0.2355], ["Si", 0.4693, 0.4305, 0.3692], ["O", 0.9511, 0.5287, 0.5331], ["O", 0.3312, 0.0619, 0.6096], ["O", 0.861, 0.8019, 0.7552], ["Y", 0.975, 0.9153, 0.4433], ["O", 0.6585, 0.822, 0.6526], ["O", 0.1254, 0.842, 0.7338], ["Si", 0.8611, 0.5309, 0.6394], ["O", 0.3361, 0.5104, 0.5923]]}, "structure_after_r2scan": {"lattice_angstrom": [[11.462, -0.318, -0.369], [-0.318, 11.781, -0.207], [-0.369, -0.207, 11.715]], "sites_fractional": [["Y", 0.3461, 0.5787, 0.9754], ["Si", 0.053, 0.3391, 0.3718], ["O", 0.8046, 0.9258, 0.1953], ["Si", 0.7498, 0.7314, 0.6957], ["N", 0.4969, 0.5535, 0.4373], ["O", 0.7022, 0.2081, 0.4922], ["Y", 0.1687, 0.0178, 0.7236], ["Si", 0.8963, 0.976, 0.1015], ["Y", 0.6788, 0.3057, 0.7301], ["O", 0.1456, 0.9976, 0.917], ["Si", 0.4167, 0.8195, 0.433], ["O", 0.6444, 0.3807, 0.069], ["O", 0.1738, 0.6221, 0.7074], ["O", 0.3494, 0.3414, 0.3458], ["O", 0.7811, 0.8301, 0.4539], ["O", 0.3681, 0.0248, 0.9902], ["O", 0.2173, 0.8936, 0.1111], ["O", 0.1293, 0.9859, 0.5214], ["O", 0.9921, 0.0717, 0.1619], ["Y", 0.4209, 0.0871, 0.239], ["O", 0.893, 0.0791, 0.4566], ["O", 0.4996, 0.857, 0.9056], ["O", 0.0453, 0.4735, 0.9335], ["Si", 0.2586, 0.0218, 0.4836], ["O", 0.076, 0.6981, 0.1491], ["Si", 0.2545, 0.5135, 0.6988], ["N", 0.9755, 0.8563, 0.0701], ["O", 0.4024, 0.7585, 0.3057], ["O", 0.5423, 0.3397, 0.4656], ["O", 0.5107, 0.6077, 0.6742], ["O", 0.7147, 0.01, 0.5732], ["Si", 0.4966, 0.7989, 0.2146], ["Y", 0.6811, 0.6417, 0.4029], ["Si", 0.1949, 0.2861, 0.7643], ["O", 0.4602, 0.7295, 0.0862], ["O", 0.7685, 0.4119, 0.6255], ["Si", 0.1685, 0.7239, 0.803], ["Si", 0.2302, 0.0044, 0.0307], ["O", 0.7766, 0.6321, 0.5986], ["Si", 0.9166, 0.4688, 0.4164], ["Si", 0.9704, 0.5789, 0.8893], ["Y", 0.326, 0.2427, 0.9841], ["O", 0.6959, 0.665, 0.8001], ["O", 0.8671, 0.3759, 0.0025], ["O", 0.9207, 0.3259, 0.4159], ["O", 0.0784, 0.8833, 0.2913], ["Si", 0.56, 0.2088, 0.497], ["O", 0.6034, 0.4483, 0.8094], ["N", 0.8336, 0.0121, 0.975], ["Si", 0.5795, 0.5779, 0.7929], ["Si", 0.2374, 0.2605, 0.3744], ["O", 0.8931, 0.6249, 0.9917], ["O", 0.327, 0.9217, 0.4256], ["O", 0.5952, 0.0503, 0.9842], ["Si", 0.5488, 0.7576, 0.9828], ["Si", 0.092, 0.1766, 0.1507], ["O", 0.4124, 0.4132, 0.0489], ["Si", 0.9611, 0.1685, 0.7412], ["Si", 0.7337, 0.798, 0.1731], ["N", 0.3163, 0.2082, 0.7804], ["Si", 0.9407, 0.7107, 0.0962], ["O", 0.0408, 0.2667, 0.062], ["O", 0.8469, 0.1845, 0.657], ["O", 0.0925, 0.1978, 0.697], ["N", 0.5254, 0.1998, 0.637], ["O", 0.3901, 0.7313, 0.5309], ["O", 0.9755, 0.0351, 0.755], ["O", 0.3382, 0.503, 0.813], ["O", 0.5229, 0.6359, 0.9104], ["O", 0.9024, 0.542, 0.7696], ["Si", 0.7489, 0.3064, 0.0271], ["Si", 0.6771, 0.8844, 0.5237], ["N", 0.2237, 0.127, 0.1118], ["O", 0.8037, 0.5241, 0.3641], ["O", 0.6798, 0.7895, 0.0372], ["O", 0.2717, 0.7217, 0.9002], ["O", 0.5017, 0.1221, 0.4001], ["Si", 0.7288, 0.1032, 0.9882], ["O", 0.1642, 0.3058, 0.8985], ["Si", 0.0001, 0.3391, 0.9538], ["Si", 0.415, 0.1396, 0.7017], ["O", 0.2697, 0.1279, 0.3956], ["Si", 0.481, 0.991, 0.9165], ["N", 0.1189, 0.2547, 0.2753], ["Si", 0.4314, 0.6008, 0.5529], ["O", 0.944, 0.2596, 0.8435], ["O", 0.4751, 0.2291, 0.129], ["O", 0.4877, 0.9314, 0.1917], ["O", 0.8405, 0.7104, 0.1871], ["Si", 0.1004, 0.8392, 0.1657], ["O", 0.1741, 0.3966, 0.6919], ["O", 0.0486, 0.6959, 0.8727], ["Si", 0.7945, 0.1199, 0.5349], ["O", 0.7112, 0.2213, 0.9064], ["O", 0.0381, 0.4747, 0.3454], ["O", 0.161, 0.3193, 0.4699], ["N", 0.6298, 0.7553, 0.2553], ["Y", 0.9641, 0.8929, 0.8684], ["O", 0.7574, 0.1913, 0.1019], ["O", 0.5499, 0.8751, 0.4523], ["Si", 0.5196, 0.363, 0.1291], ["O", 0.4581, 0.0409, 0.7916], ["O", 0.5342, 0.4251, 0.2544], ["Si", 0.4759, 0.4201, 0.3794], ["O", 0.9532, 0.5189, 0.5468], ["O", 0.3248, 0.0586, 0.6087], ["O", 0.8625, 0.8063, 0.737], ["Y", 0.9585, 0.9227, 0.4184], ["O", 0.6514, 0.8026, 0.629], ["O", 0.1379, 0.8415, 0.7461], ["Si", 0.8525, 0.5215, 0.6371], ["O", 0.3177, 0.5209, 0.5797]]}, "run_times": ["r²SCAN and HSE06 on the channel's crystal in our DFT code (4 atoms): 11 s on 16 vCPUs (Intel Xeon).", "melt, quench and vibrations of the glass with PET-MAD, 6 runs (112 atoms): 1,981 to 2,638 s each on 4 vCPUs (AMD EPYC).", "r²SCAN relaxation of the glass in our DFT code, 6 runs (112 atoms): 280 to 476 s each on 16 vCPUs (Intel Xeon).", "levels of the glass in our DFT code, once with HSE06 and twice with dielectric-dependent PBE0, 6 runs (112 atoms): 243 to 401 s each on 16 vCPUs (Intel Xeon).", "melt and quench of the insulator on the channel with PET-MAD, 10 runs (303 atoms): 798 to 1,697 s each on 16 vCPUs (AMD EPYC, Intel Xeon).", "r²SCAN relaxation of the stack in our DFT code, 10 runs (393 atoms): 479 to 1,305 s each on 16 vCPUs (Intel Xeon)."]}